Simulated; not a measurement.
{"formula": "W2MoSe2S4", "space_group": "P-6m2", "property": "point defect", "of": {"defect": "Nb on W's site"}, "method": {"name": "HSE06 supercell at one k-point, with the atoms held where r²SCAN+rVV10 left them after a search in PBEsol, and corrected for its size", "program": "VASP 6.6.1, with our DFT code for the band gap and the permittivities, and pydefect 0.10.1 for the correction"}, "notes": ["Charges from +1 to −1 were calculated, in a supercell of 81 atoms whose images lie 9.6 Å apart. There, at one mean-value k-point, away from Γ, VASP relaxed ten defect structures with PBEsol, and then, with r²SCAN+rVV10, the best at each charge that the defect held. A relaxation stops, often at its first step in the second functional, once it is predicted to gain under 4 meV more in the first or 8 meV in the second, and that gain is counted. One that runs out of steps may have up to 50 meV left. The size correction (after Kumagai and Oba) uses a static permittivity of 5.1 to 14.0 by axis.", "Where Nb has a partly filled d or f shell, its levels are less sure, since its structures and spins come from semilocal functionals, and a hybrid too can misplace such a shell.", "Each charge's spin was chosen at a k-point that splits degenerate levels, and in PBEsol unless another came close there, so a higher one may be the true one. Only the nearest neighbours are listed, so longer bonds may be left out.", "The remaining notes are on the crystal's structure and ground state.", "The gap in r²SCAN+rVV10 is typically 20 to 30% too narrow, by our tests."], "caution": "Some of these results are doubtful; see the notes after them.", "values": {"host_band_gap_eV": 1.48, "stable_charges": [0, -1], "transition_levels": [{"charges": "0/-1", "above_valence_band_eV": null, "below_conduction_band_eV": null}]}, "structure": {"cell": {"a": 3.21, "c": 19.655}, "sites": [["W", "2g", 0, 0, 0.327], ["Mo", "1c", "1/3", "2/3", 0], ["Se", "2g", 0, 0, 0.086], ["S", "2h", "1/3", "2/3", 0.2481], ["S", "2h", "1/3", "2/3", 0.4058]], "relaxed_in": "r²SCAN+rVV10", "starting_structure": "a calculated one from the Alexandria database"}, "ground_state": {"method": "r²SCAN+rVV10", "program": "our DFT code", "energy_above_hull_meV_per_atom": 20, "magnetic_order": "none"}, "notes_on_the_results": {"notes": ["VASP then ran HSE06 on three of the defect's structures and on the perfect cell, with the atoms held. Those are the states that were stable in r²SCAN or might become so, with any other spin that lay lowest in PBEsol but that neither of the two could hold, and the hybrid hasn't tested any other charge. The valence-band top is the perfect cell's highest level, moved by r²SCAN's step from its k-point to the true top, and the gap of 1.5 eV is HSE06's by our DFT code. These values leave out spin–orbit coupling, which narrows the ground state's gap by 0.05 eV.", "A carrier is widely spread in the hybrid. In so small a cell its exchange with itself and the size correction then make its level too deep, so that isn't settled. In our tests such acceptors came out 0.15 to 0.35 eV deeper than measured.", "A charge of +1 isn't counted, since its last carriers are probably the band's own, which only so small a cell holds near the defect.", "As the Fermi level rises through the gap, the defect's charge seems to go from +1 to 0, then −1. (+1/0) isn't settled, and came out 0.11 eV above the valence-band top and 1.37 eV below the conduction-band bottom. (0/−1) isn't settled, and came out 0.32 eV above the valence-band top and 1.15 eV below the conduction-band bottom.", "Counting from the valence-band top, the study from r²SCAN+rVV10's energies, in the same gap, has (0/−1) shallow, about 0.11 eV from the valence-band top by a hydrogen-like model.", "At a charge of +1, it has 6 S at 2.46 Å, where W had 6 S at 2.42 Å. At a charge of 0, with one unpaired electron, it has 6 S at 2.46 Å, where W had 6 S at 2.42 Å. At a charge of −1, it has 6 S at 2.46 Å, where W had 6 S at 2.42 Å.", "At a charge of +1 a carrier has a wide orbital, which in so small a cell gains up to 0.08 eV too much by exchange with itself, so it may be bound that much less."], "on_the_method": {"known_error": "Only two deep acceptors' levels were checked, which were 0.06 and 0.13 eV deeper than measured."}}, "run_times": {"this_property": ["Our DFT code, r²SCAN single point, 2 runs (9 atoms): 16 s (98 k-points) and 18 s (288 k-points) on 4 vCPUs (AMD EPYC).", "Our DFT code, r²SCAN single point with band energies, 3 runs (9 atoms, 98 k-points): from 13 s (bands at 28 k-points) to 22 s (bands at 67 k-points) on 4 vCPUs (AMD EPYC), summing to 48 s.", "Our DFT code, HSE06 single point with band energies (9 atoms, 162 k-points, bands at 1 k-point): 62 s on 16 vCPUs (Intel Xeon).", "Our DFT code, r²SCAN single point with band energies (9 atoms, 162 k-points, bands at 4 k-points): 8 s on 4 vCPUs (Intel Xeon).", "Our DFT code, r²SCAN DFPT Γ-point phonons, permittivity and Born charges with their ground state (9 atoms, 200 k-points, further k-points of its own for the field's response): 52 s on 16 vCPUs (Intel Xeon).", "pydefect, finite-size charge corrections, 12 runs: 2 to 4 s each on 4 vCPUs, summing to 37 s.", "Its runs, timed or not, include those on the perfect crystal, and the semilocal search for the defect's structures."]}}